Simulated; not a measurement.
{"formula": "C14H20Br2O2", "space_group": "P2_1/c", "property": "effective masses", "method": {"name": "r²SCAN+rVV10 without spin–orbit coupling or phonons, as the bare bands' conductivity masses, averaged over each edge's carriers at 300 K", "program": "The DFT code and BoltzTraP2 26.3.1"}, "notes": ["A carrier's mass is the harmonic mean over directions.", "The distance to the next band is the least at one k-point, among the states within 0.1 eV of the edge.", "Values are capped at 50 mₑ. A heavier mass is only rough, and the interpolation's noise can make it far too light.", "Coordinates of k are in the reciprocal axes of the conventional cell.", "The remaining notes are on the crystal's structure and ground state.", "In a crystal of molecules, the gap in r²SCAN+rVV10 was typically 35 to 45% narrower than by G₀W₀ in our tests."], "structure": {"cell": {"a": 8.304, "b": 12.442, "c": 6.967, "beta": 97.06}, "sites": [["C", "4e", 0.0266, 0.1356, 0.3028], ["C", "4e", 0.1259, 0.1106, 0.1384], ["C", "4e", 0.123, 0.5663, 0.2043], ["C", "4e", 0.2814, 0.1764, 0.1568], ["C", "4e", 0.3478, 0.5456, 0.0251], ["C", "4e", 0.4197, 0.0312, 0.6546], ["C", "4e", 0.4315, 0.5757, 0.8714], ["H", "4e", 0.0096, 0.7203, 0.2032], ["H", "4e", 0.0523, 0.1268, -0.0003], ["H", "4e", 0.1019, 0.1232, 0.4414], ["H", "4e", 0.0904, 0.0192, 0.7002], ["H", "4e", 0.1549, 0.0247, 0.1398], ["H", "4e", 0.2062, 0.582, 0.3359], ["H", "4e", 0.2545, 0.2625, 0.1534], ["H", "4e", 0.3553, 0.1603, 0.0407], ["H", "4e", 0.356, 0.1595, 0.2936], ["H", "4e", 0.3602, 0.0567, 0.7764], ["O", "4e", 0.2024, 0.5921, 0.0384], ["Br", "4e", 0.3397, 0.6813, 0.6953]], "relaxed_in": "r²SCAN+rVV10", "starting_structure": "a measured one from the Crystallography Open Database"}, "values": {"electron_mass_mₑ": 5.4, "electron_masses_by_direction_mₑ": {"at 2° from the normal to the ab plane": 2.5, "at 2° from a": 6.8, "along b": "over 50"}, "electron_density_of_states_mass_mₑ": 7.2, "effective_density_of_conduction_states_at_300_K_per_cm3": 4.8e+20, "conduction_bottom_at": "zone-boundary point k = (0.5, 0, −0.5)", "distance_to_the_next_conduction_band_eV": 0.0, "hole_mass_mₑ": 3.4, "hole_masses_by_direction_mₑ": {"at 3° from c": 2.1, "at 3° from the normal to the bc plane": 2.9, "along b": 20}, "hole_density_of_states_mass_mₑ": 5.7, "effective_density_of_valence_states_at_300_K_per_cm3": 3.4e+20, "valence_top_at": "near k = (0.01, 0.06, −0.43)", "distance_to_the_next_valence_band_eV": 0.0}, "ground_state": {"method": "r²SCAN+rVV10", "program": "dft", "energy_above_hull_meV_per_atom": 157, "magnetic_order": "none"}, "notes_on_the_results": {"notes": ["Electrons, whose edge lies at the zone-boundary point k = (0.5, 0, −0.5): 2.52 mₑ at 2° from the normal to the ab plane, 6.76 at 2° from a and 93 along b, with a harmonic mean of 5.40. Their density-of-states mass, with all bands and valleys, is 7.17 mₑ. Two bands meet at the edge, to within 5 meV."], "on_the_method": {"known_error": "We have no test on crystals of molecules or on bands as narrow as its electrons' and holes', whose masses depend strongly on the functional, and whose real carriers often hop as small polarons."}}, "run_times": {"this_property": ["r²SCAN+rVV10 single point with band energies, 6 runs (76 atoms, 20 k-points): from 13 s (bands at 63 k-points) to 49 s (bands at 320 k-points) on 16 vCPUs, summing to 2.6 min.", "BoltzTraP2, band interpolation and Boltzmann transport (76 atoms, 4 bands, 230 irreducible k-points): 4 s on 4 vCPUs (AMD EPYC).", "Together these used 43 vCPU-minutes."]}}